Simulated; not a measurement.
{"formula": "Cs3IO5", "space_group": "Cmcm", "property": "point defect", "of": {"defect": "interstitial O"}, "method": {"name": "HSE06 supercell at one k-point, with the atoms held where r²SCAN left them after a search in PBEsol, and corrected for its size", "program": "VASP 6.6.1, with our DFT code for the band gap and the permittivities, and pydefect 0.10.1 for the correction", "known_error": "This sort of defect wasn't checked systematically, but donors' levels deeper than 0.1 eV were 0.3 eV from measured ones on average, and anion vacancies' 0.5 eV; it binds localised holes less deeply than our study in r²SCAN, by up to 2 eV in the widest gaps."}, "notes": ["Charges from +2 to −2 were calculated, in a supercell of 54 atoms whose images lie 9.7 Å apart. There, at one mean-value k-point, away from Γ, VASP relaxed 16 defect structures with PBEsol, and then, with r²SCAN, the best at each charge that the defect held. A relaxation stops, often at its first step in the second functional, once it is predicted to gain under 4 meV more in the first or 8 meV in the second, and that gain is counted. One that runs out of steps may have up to 50 meV left. The size correction (after Kumagai and Oba) uses a static permittivity of 7.9 to 9.3 by axis.", "Each charge's spin was chosen at a k-point that splits degenerate levels, and in PBEsol unless another came close there, so a higher one may be the true one. Only its likeliest places were calculated, so a lower one may have been missed. Only the nearest neighbours are listed, so longer bonds may be left out.", "The remaining notes are on the crystal's structure and ground state.", "The gap in r²SCAN is typically 20 to 30% too narrow, by our tests."], "caution": "Some of these results are doubtful; see the notes after them.", "structure": {"cell": {"a": 9.696, "b": 8.817, "c": 9.321}, "sites": [["Cs", "4c", 0, 0.2008, 0.25], ["Cs", "8e", 0.2711, 0, 0], ["I", "4c", 0, 0.7415, 0.25], ["O", "4c", 0, 0.5339, 0.25], ["O", "8f", 0, 0.1685, 0.5722], ["O", "8g", 0.1921, 0.7481, 0.25]], "relaxed_in": "r²SCAN", "starting_structure": "a calculated one from the Materials Cloud three-dimensional crystals database, as copied in the data set Massive Atomic Diversity"}, "values": {"host_band_gap_eV": 3.98, "stable_charges": null, "transition_levels": [{"charges": "+1/0", "above_valence_band_eV": null, "below_conduction_band_eV": null}, {"charges": "0/-1", "above_valence_band_eV": null, "below_conduction_band_eV": null}, {"charges": "-1/-2", "above_valence_band_eV": 2.18, "below_conduction_band_eV": 1.8}]}, "ground_state": {"method": "r²SCAN", "program": "our DFT code", "energy_above_hull_meV_per_atom": 0, "magnetic_order": "none"}, "notes_on_the_results": {"notes": ["VASP then ran HSE06 on five of the defect's structures and on the perfect cell, with the atoms held. Those are the states that were stable in r²SCAN or might become so, and the hybrid hasn't tested any other charge. The valence-band top is the perfect cell's highest level, moved by r²SCAN's step from its k-point to the true top, and the gap of 4.0 eV is HSE06's by our DFT code. These values leave out spin–orbit coupling, which hardly changes the ground state's gap.", "The study in r²SCAN has these doubts. The closed shell at a charge of 0 came out unstable beside a stable open one, from whose structure it wasn't started. So a lower form or spin of it may have been missed, and its energy and levels aren't settled. That charge may be the lowest in mid-gap, so the energy there isn't settled. By this method a hole also traps itself in the perfect crystal, by 0.91 eV, so no more than the rest of its depth binds it to the defect. The hybrid ran only on its structures, so a level beside a charge of 0 isn't settled here either.", "As the Fermi level rises through the gap, the defect's charge seems to go from +1 to 0, then −1, then −2. (+1/0) isn't settled, and came out 1.42 eV above the valence-band top and 2.56 eV below the conduction-band bottom. (0/−1) isn't settled, and came out 1.68 eV above the valence-band top and 2.30 eV below the conduction-band bottom. (−1/−2) lies 2.18 eV above the valence-band top and 1.80 eV below the conduction-band bottom.", "Counting from the valence-band top, the study from r²SCAN's energies, in the same gap, has (+1/−1) unsettled at 1.28 eV; (−1/−2) at 2.63 eV. That study's energy at a charge of −1 isn't plain r²SCAN's, whose self-interaction tends to spread a carrier. The trapped hole's energy is taken from its orbital, as calculated in the same structure without that carrier. Not all of that study's levels are settled.", "At a charge of −2, it has 1 I at 1.88 Å and 1 Cs at 2.62 Å, and 2 O atoms have moved 0.9 Å away from it. At a charge of −1, with one unpaired electron and 89% of the atoms' spin on two O, it has 1 I at 1.85 Å and 1 Cs at 2.62 Å, and 2 O atoms have moved 0.9 Å away from it. At a charge of 0, it has 1 O at 1.44 Å. At a charge of +1, with one unpaired electron and 95% of the atoms' spin on two O, it has 1 O at 1.35 Å.", "At a charge of +1, HSE06 leaves a force of 2.3 eV/Å, net of any in the perfect cell, on an atom, so that state might gain up to some tenths of an eV by relaxing. With self-interaction taken out, the study in r²SCAN traps a hole 2.63 eV from the valence-band top, at a charge of −1. Methods can differ by half an eV or more on such a carrier, even on one structure.", "In the study in r²SCAN, the last electron at a charge of −2 is bound hardly more deeply, if at all, than one that traps itself in the perfect crystal, which gains 1.52 eV with its self-interaction avoided. So it may belong or pass to the host, and that charge may not be stable. HSE06 often makes so wide a gap too narrow, by a few tenths of an eV or, in the widest, by over 2 eV, so levels may lie further from one edge or both than is given, and one just inside the true gap may be missed."]}, "run_times": {"this_property": ["Our DFT code, r²SCAN single point (18 atoms, 32 k-points): 17 s on 4 vCPUs (AMD EPYC).", "Our DFT code, HSE06 single point (18 atoms, 32 k-points): 71 s on 16 vCPUs (AMD EPYC).", "Our DFT code, r²SCAN single point with band energies (18 atoms, 64 k-points, bands at 4 k-points): 28 s on 4 vCPUs (AMD EPYC).", "Our DFT code, r²SCAN DFPT Γ-point phonons, permittivity and Born charges with their ground state (18 atoms, 36 k-points, further k-points of its own for the field's response): 55 s on 16 vCPUs (Intel Xeon).", "pydefect, finite-size charge corrections, 28 runs: 2 to 6 s each on 4 vCPUs, summing to 70 s.", "Its runs, timed or not, include those on the perfect crystal, and the semilocal search for the defect's structures."]}}